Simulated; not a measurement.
{"formula": "NaMg(SO4)F", "space_group": "C2/c", "property": "lattice thermal conductivity", "of": {"temperature_K": 300}, "method": {"name": "the phonons' Boltzmann equation with three-phonon, four-phonon and isotope scattering, and wave-like tunnelling between branches, on forces from r²SCAN", "program": "The DFT code, phono3py 4.13 and FourPhonon 1.3, with our own scripts for the force constants", "known_error": "In our tests near 300 K, some in PBEsol, crystals that were too anharmonic for this method or had imaginary modes came out at 0.3 to 4 times the measured value."}, "notes": ["The crystal is taken as perfectly ordered, and any mixing of its elements on one kind of site, as in a solid solution, would usually lower the conductivity, and greatly if their masses differ widely.", "An element's sites are numbered in the order in which the structure lists them.", "Wavevectors q are in the reciprocal axes of the conventional cell. After ≡ comes the shortest equivalent one.", "The remaining notes are on the crystal's structure and ground state.", "The gap in r²SCAN is typically 20 to 30% too narrow, by our tests."], "caution": "Some of these results are doubtful; see the notes after them.", "structure": {"cell": {"a": 6.633, "b": 8.569, "c": 7.043, "beta": 114.13}, "sites": [["Na", "4e", 0, 0.3305, 0.25], ["Mg", "4a", 0, 0, 0], ["S", "4e", 0, 0.677, 0.25], ["O", "8f", 0.0994, 0.2238, 0.638], ["O", "8f", 0.1697, 0.4252, 0.9015], ["F", "4e", 0, 0.0791, 0.25]], "relaxed_in": "r²SCAN", "starting_structure": "a calculated one from the Materials Project"}, "values": {"conductivity_W_per_m_K": null}, "ground_state": {"method": "r²SCAN", "program": "dft", "energy_above_hull_meV_per_atom": 0, "magnetic_order": "none"}, "notes_on_the_results": {"notes": ["The conductivity isn't settled, since the calculation gives its phonons a mean width of 9.2% of their frequencies, which is too wide for the method, whose limit is 8%. That width may be the method's error, since the crystal has stiff bonds, with phonons up to 1211 cm⁻¹, and where such bonds swing, as in a molecular ion, this method can overstate four-phonon scattering. Without four-phonon scattering, whose calculated rates are unsure once they are so high, the mean width would be 5.3%. The fitted force constants give no imaginary phonon.", "The solution itself came to 1.67 W/(m K), as a mean over directions. That and the figures below may be far off, and count as no values. In our tests, crystals that were too anharmonic mostly came out at 0.4 to 0.9 times their measured conductivities, but CuI at 4 times. The force constants were fitted to the forces in 86 randomly displaced supercells, with Born charges found by perturbation theory with r²SCAN.", "By direction, the solution came to 1.39 W/(m K) along a, 1.51 along b and 2.02 along c, and its principal values are 1.38, 1.51 and 2.10. The lowest lies 5° from a.", "The heat capacity is 2.52 MJ/(m³ K). In displacements as large as classical thermal motion's, the cubic forces are 14% of the harmonic ones. The strongest bonds set that figure, which says little of a loosely held atom. Over all the modes, most of which carry little heat, the phonons' widths are on average 9.2% of their frequencies, and would be 5.3% without four-phonon scattering. Four-phonon collisions make 25% of the scattering of those that carry the heat.", "Half of the heat is carried by phonons below 146 cm⁻¹, and nine tenths below 483, in a spectrum that reaches 1211 and whose widest gap runs from 663 to 999. Half is carried by free paths of over 1.8 nm, in modes that hold 4.1% of the heat capacity. Half is carried by phonons that are faster than 2.8 km/s, and half by those that live longer than 0.73 ps. These medians follow whichever modes still carry the heat, so more scattering can raise them.", "By frequency, in steps of 100 cm⁻¹ from zero, the shares of the heat are 37, 22, 13, 8, 10 and 5%, with 4% above 600. By branch, counted from the lowest at each wavevector, the first 6 carry 14, 11, 9, 5, 7 and 3%, and the other 42 together 52%.", "These are the 8 modes with the largest shares of the heat on this mesh of 490 wavevectors, each with its number of equivalent wavevectors, its frequency, speed and lifetime, and their joint share: branch 2 at q = (0, 0, 1/7), ×2, 29 cm⁻¹, 4.0 km/s, 15 ps, 3.4%; branch 1 at q = (0, 1/5, 0), ×2, 23 cm⁻¹, 2.9 km/s, 21 ps, 2.8%; branch 1 at q = (0, 0, 1/7), ×2, 23 cm⁻¹, 3.1 km/s, 18 ps, 2.4%; branch 1 at q = (1/7, 0, 0), ×2, 25 cm⁻¹, 3.2 km/s, 16 ps, 2.4%; branch 1 at q = (0, 1/5, 1/7), ×4, 39 cm⁻¹, 3.5 km/s, 6.1 ps, 2.0%; branch 2 at q = (1/7, 0, 0), ×2, 28 cm⁻¹, 3.5 km/s, 6.9 ps, 1.2%; branch 2 at q = (0, 1/5, 1/7), ×4, 43 cm⁻¹, 3.6 km/s, 3.4 ps, 1.1%; branch 3 at q = (0, 0, 1/7), ×2, 45 cm⁻¹, 5.5 km/s, 2.6 ps, 1.1%. The modes nearest Γ also stand for the longer waves that the mesh misses, so their shares, and those of the lowest frequencies, depend on the mesh. The four-phonon rates are sampled at random, so the lifetime and share of a mode that is scattered mostly that way can be far off.", "It would be 40% higher without four-phonon scattering, 1% higher with one isotope of each element, and 1% lower by relaxation times, which treat every collision as resisting the flow. Tunnelling between modes gives 31% of it, or 0.52 W/(m K), which is left out of the shares of the heat above. Our own correction for the longest sound waves, which phono3py's mesh samples poorly, gives 7% of the conductivity. In grains of 100 nm, whose walls scatter every phonon, it is 1.57 W/(m K), or 94% as much. That includes 0.52 W/(m K) of tunnelling, which was calculated again with the walls' scattering added to the modes' widths. Of the heat in those grains, tunnelling aside, half is carried below 165 cm⁻¹ and nine tenths below 493, and the lowest three branches carry 28%. With tunnelling, the conductivity within such a grain is 1.31 W/(m K) along a, 1.44 along b and 1.93 along c. Tunnelling isn't calculated again for the mean values without four-phonon scattering and with one isotope of each element, but is held at 0.52 W/(m K).", "By the fitted force constants, the lowest optical mode at Γ is 60 cm⁻¹, moving the atoms mostly along c, with 75% of its kinetic energy on Na and 17% on O (12% on O2); and the lowest mode of the waves that double the cell, at the zone-boundary point q = (1, 0, 0) ≡ (0, 1, 0), is 52 cm⁻¹, moving the atoms mostly along c, with 91% of its kinetic energy on Na. A mode can be low because its atoms are heavy, so these shares needn't show which atom is held most loosely.", "At 300 K its phonons are strongly damped. Heat then also shifts their frequencies, which is left out, and can change the value by a third or more. The widths and the four-phonon share may be too high, and the conductivity too low, since the crystal has stiff bonds, with phonons up to 1211 cm⁻¹, and where such bonds swing, as in a molecular ion, this method can overstate four-phonon scattering.", "A separate calculation of its harmonic spectrum, by frozen waves, found no imaginary mode at its own wavevectors."]}, "run_times": {"this_property": ["Drawing of randomly displaced supercells: 2 s on 4 vCPUs (AMD EPYC).", "r²SCAN single point, 70 runs: from 5 s (80 atoms, 4 k-points) to 26 s (80 atoms, 12 k-points) on 16 vCPUs (AMD EPYC), summing to 11 min.", "r²SCAN single point, 20 runs: from 14 s (64 atoms, 4 k-points) to 20 s (48 atoms, 2×2×2 k-mesh) on 4 vCPUs (AMD EPYC), summing to 5.8 min.", "r²SCAN DFPT permittivity and Born charges with their ground state (16 atoms, 48 k-points, further k-points of its own for the field's response): 10 s on 16 vCPUs (AMD EPYC).", "phono3py and FourPhonon, phonon Boltzmann transport with three-phonon scattering and randomly sampled four-phonon processes, after a fit of force constants to given forces (16 atoms, 490 three-phonon q-points): 7.6 min on 16 vCPUs (AMD EPYC).", "Together these used 5.3 vCPU-hours."]}}